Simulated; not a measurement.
{"what": "The passage of one HF molecule from the gas through graphene with a ten-atom hole (two fused rings) whose 8 rim atoms each carry one H.", "series": ["Gases through graphene with a ten-atom hole (two fused rings) whose 8 rim atoms each carry one H (the gas changes)", "HF through openings in graphene (the opening changes)", "HF through sheets with a ten-atom hole (two fused rings) whose 8 rim atoms each carry one H (the sheet changes)"], "method": "Plane-wave PAW DFT in VASP 6.6.1, with Gaussian smearing of 0.05 eV, and a correction of the energy for the cell's dipole. Structures, and every value that names no other method, are from r²SCAN+rVV10 on a shifted 2×2 k-mesh, at its own lattice constant. Structures, paths and vibrations are on quicker settings (450 eV, coarser grids and softer datasets), and the values under energies are single points at 500 eV. At each minimum and top the next lower total moment was tried too. So was the next higher, if the free guest and the empty sheet have that much, if moments were opposed, or if the gap for turning a spin was under 1.2 eV. Where a low-lying state had two or more unpaired electrons on separate atoms, one start with those opposed was tried as well. The values of HSE06+D3(BJ), rev-vdW-DF2, RPBE+D3(0) are single points at those structures, from r²SCAN+rVV10's lowest spin state and any of another total within 0.4 eV, and not their own minima or saddles. D3 is added by the library dftd3, with no three-body term. Each value under energies includes the change that r²SCAN+rVV10 gave on a shifted 4×4 k-mesh. The periodic cell is neutral, with one guest, and the sheet free-standing, with no substrate or field. Spin is collinear, with no spin–orbit coupling. Energies are static, with no zero-point or thermal terms, except where they say so.", "search": "The learned potential PET-MAD-S 1.6 proposed the structures. It relaxed the gas from 36 random places and turns within the sheet, each at a fixed height and within 3.3 Å of the defect's middle, and from ten above it. From 2 of the lowest of those in which the gas and the sheet stayed whole, it pulled the gas out to both sides, which gave 2 whole ways through. r²SCAN+rVV10 followed the lowest from end to end, by our own optimiser: each image was relaxed across the path, with a spring to its proposed place, and the saddles of any highest humps were then converged with no spring. A saddle's order was tested only in the gas's own vibrations. Minima were relaxed in r²SCAN+rVV10 with every atom free and the cell fixed. No way was tried on which the gas comes out in pieces or changes atoms with the sheet, and reactions weren't searched for, so a lower route or minimum may exist.", "lab_check": "This kind missed four of its five marks against measurements, in r²SCAN+rVV10, one of them only for want of two rates. The barriers out of bilayer silica's cage for Ar, Kr and Xe are 1% under, 11% over and 22% over those that we infer from release temperatures on Ru (Zhong et al., Adv. Funct. Mater. 29, 1806583), so their rise from Ar to Xe is 57% too steep. Ten wells on graphene are 19% deeper in all than values scaled from graphite's, and neon's twice as deep. Three wells' heights are within 4%. Of twelve measured limits on rates through perfect sheets, ten are met, and for two we have no rate. We found no measured barrier for a known vacancy, boundary or hole, so those are unchecked.", "known_errors": "The search can miss a lower path or minimum. Eight random cases were searched again, harder and from another seed: seven gave the same within 2 meV, and one a top 16% higher. In cells 1.8 times as large, three cases on graphene and h-BN had tops and wells within 7%. The other functionals are at the main one's lattice constant, so part of their spread is strain. In graphene and h-BN, RPBE gains about 0.8 eV for each Å by which the sheet's bonds lengthen in all, which can be most of a low barrier, and rev-vdW-DF2 a third of that. On the chalcogenides that turns the relaxations' noise into up to 0.01 eV, or all of helium's well. ", "definitions": "Energies count from the free, relaxed gas and the empty sheet, unless they say otherwise. The path runs from above the sheet to below it. A height is that of the gas's centre of mass over the sheet's middle plane, as that lies about the opening. A well is a minimum in which the gas is whole, and none of its atoms lies within 1.2 times their covalent radii's sum of one of the sheet's. A minimum that fails that test counts as bonded, but for a noble gas's. The energy that is simply called the well's is that of the lowest before the path's first hump, or where the faces are alike, of any deeper one after its last, whose mirror image would come first. One within the opening is any between the first and last humps, and can lie outside the sheet. The contacts are the shortest, and the tightest for the atoms' covalent radii, and needn't be whole shells. An element's widening is the mean move, away from the gas and within the sheet's plane, of its atom that is nearest to the gas and any up to 0.3 Å further. A tilt is the angle of the line from its F to its H from the upward normal.", "empty_sheet": {"cell": "C86H8", "lattice_constant_A": 2.456, "faces_are_alike": true, "widest_straight_channel_radius_to_the_nuclei_A": 2.15, "buckling_A": 0.02, "cell_moment_muB": 0, "about": "This is the lowest form that was found from starts near the plain cut. One whose atoms have hopped to other sites could be lower.", "largest_move_as_the_opening_relaxed_A": 0.33}, "free_gas": {"bonds_A": ["F–H 0.928"], "moment_muB": 0}, "outcome": "In r²SCAN+rVV10 the top lies under the free gas, so it's a barrier only to a molecule that has settled in a well.", "energies": {"top_over_the_free_gas_eV": {"r²SCAN+rVV10": -0.027, "HSE06+D3(BJ)": 0.08, "rev-vdW-DF2": -0.01, "RPBE+D3(0)": -0.081}, "well_over_the_free_gas_eV": {"r²SCAN+rVV10": -0.274, "HSE06+D3(BJ)": -0.184, "rev-vdW-DF2": -0.257, "RPBE+D3(0)": -0.337}, "top_over_the_well_eV": {"r²SCAN+rVV10": 0.247, "HSE06+D3(BJ)": 0.264, "rev-vdW-DF2": 0.247, "RPBE+D3(0)": 0.256}}, "agreement": {"top_over_the_free_gas": "The 4 functionals span 0.16 eV (596% of r²SCAN+rVV10's value), and differ in sign.", "well_over_the_free_gas": "The 4 functionals span 0.15 eV (56% of r²SCAN+rVV10's value), and agree on the sign.", "note": "At the top the sheet's bonds are 0.16 Å longer in all than when it is empty. By a fit across our cases, that alone lowers RPBE+D3(0)'s value by about 0.1 eV, as the sheet isn't at its own lattice constant, so the spread here isn't that of the fully relaxed methods."}, "the_gas's_vibrations_per_cm": {"about": "Harmonic, with the sheet held still, and negative where imaginary. Those under about 100 are within the noise.", "free": [4121], "at_the_top": [-58, 91, 157, 216, 3968], "along_the_path": -194}, "what_zero_point_energy_would_add_to_the_top_eV": 0.023, "well_before_the_top": {"height_A": 1.25, "from_the_axis_A": 0.72, "tilt_degrees": 95, "own_bonds_A": ["F–H 0.938"], "closest_contacts_A": ["H to C 2.29", "H to H 2.01", "F to H 2.49"], "bader_charge_e": -0.03, "largest_move_of_a_sheet_atom_A": 0.73, "cell_moment_muB": 0}, "top_of_the_path": {"height_A": -0.71, "from_the_axis_A": 0.24, "tilt_degrees": 86, "own_bonds_A": ["F–H 0.935"], "closest_contacts_A": ["H to H 1.72", "H to H 1.73", "F to H 2.33", "F to H 2.35"], "bader_charge_e": -0.03, "widening_A": {"H": 0.08}, "largest_move_of_a_sheet_atom_A": 0.72, "cell_moment_muB": 0, "energy_of_deforming_the_sheet_alone_eV": 0.05}, "path": {"about": "In r²SCAN+rVV10 on the quicker settings and the coarser mesh, with the smearing's entropy. Here energies count from the first image, in which the gas is already near the sheet, at about -0.07 eV from the free gas. The images include the saddles that were climbed. The others are only roughly relaxed, on springs, and can lie a few per cent over those. Of two humps that mirror each other only one was climbed.", "images_height_A": [3.53, 2.99, 2.45, 1.93, 1.46, 1.0, 0.46, -0.08, -0.71, -0.78, -1.16, -1.46, -1.92, -2.45, -2.99, -3.53], "images_eV": [0.0, -0.05, -0.12, -0.17, -0.2, -0.21, -0.16, -0.07, 0.03, -0.09, -0.2, -0.21, -0.18, -0.13, -0.05, 0.0], "images_tilt_degrees": [101, 101, 104, 101, 91, 82, 74, 63, 86, 91, 98, 88, 76, 76, 79, 79], "saddles": [{"height_A": -0.71, "eV": 0.03}]}, "structures": {"about": "Cartesian positions in Å, from r²SCAN+rVV10, of the guest and then of 30 of the sheet's atoms about its way.", "cell": [[14.736, 8.508, 0.0], [-14.736, 8.508, 0.0], [0.0, 0.0, 14.0]], "empty": ["C 3.09 -1.78 -0.01", "C 3.11 -0.38 -0.01", "C 4.28 0.34 -0.01", "C -4.32 2.49 0.00", "C -3.09 1.78 0.01", "C -1.88 2.50 0.01", "C -1.85 3.88 0.00", "C -0.60 4.61 0.00", "C 0.62 3.96 0.00", "C 3.12 2.51 0.00", "C 4.29 1.79 0.00", "C 1.84 4.62 0.00", "C 3.09 3.90 0.00", "C -3.09 -3.90 0.00", "C -0.62 -3.96 0.00", "C 0.60 -4.61 0.00", "C 1.85 -3.88 0.00", "C 1.88 -2.50 -0.01", "C -4.29 -1.79 0.00", "C -3.12 -2.51 0.00", "C -4.28 -0.34 0.01", "C -3.11 0.38 0.01", "H -0.62 -2.88 0.00", "H -2.19 -1.97 0.01", "H -2.14 -0.12 0.01", "H -0.97 1.91 0.01", "H 0.62 2.88 0.00", "H 2.19 1.97 0.00", "H 2.14 0.12 -0.01", "H 0.97 -1.91 -0.01"], "well_before_the_top": ["F 0.18 -0.66 1.22", "H 0.91 -1.24 1.14", "C 3.10 -1.79 -0.42", "C 3.12 -0.38 -0.47", "C 4.29 0.34 -0.30", "C -4.32 2.50 0.25", "C -3.10 1.79 0.35", "C -1.89 2.50 0.38", "C -1.85 3.88 0.27", "C -0.60 4.61 0.19", "C 0.62 3.95 0.15", "C 3.12 2.51 -0.13", "C 4.29 1.79 -0.20", "C 1.84 4.62 0.06", "C 3.08 3.90 -0.03", "C -3.08 -3.90 0.04", "C -0.62 -3.95 -0.16", "C 0.60 -4.61 -0.22", "C 1.85 -3.89 -0.31", "C 1.90 -2.51 -0.49", "C -4.29 -1.79 0.19", "C -3.11 -2.51 0.15", "C -4.29 -0.34 0.27", "C -3.11 0.38 0.38", "H -0.62 -2.87 -0.18", "H -2.18 -1.97 0.20", "H -2.15 -0.11 0.47", "H -0.98 1.92 0.47", "H 0.62 2.87 0.19", "H 2.18 1.97 -0.15", "H 2.17 0.12 -0.62", "H 0.99 -1.96 -0.74"], "top_of_the_path": ["F -0.24 0.16 -0.73", "H 0.56 -0.32 -0.67", "C 3.10 -1.79 -0.46", "C 3.14 -0.39 -0.53", "C 4.30 0.34 -0.33", "C -4.33 2.50 0.29", "C -3.10 1.79 0.43", "C -1.90 2.51 0.47", "C -1.86 3.88 0.32", "C -0.60 4.61 0.22", "C 0.61 3.95 0.15", "C 3.12 2.51 -0.16", "C 4.30 1.79 -0.23", "C 1.83 4.61 0.05", "C 3.08 3.90 -0.05", "C -3.08 -3.89 0.02", "C -0.61 -3.95 -0.19", "C 0.60 -4.62 -0.24", "C 1.86 -3.89 -0.34", "C 1.91 -2.52 -0.53", "C -4.29 -1.78 0.20", "C -3.11 -2.50 0.12", "C -4.29 -0.33 0.31", "C -3.12 0.39 0.46", "H -0.62 -2.87 -0.22", "H -2.18 -1.96 0.13", "H -2.17 -0.11 0.57", "H -0.99 1.93 0.58", "H 0.60 2.87 0.16", "H 2.18 1.97 -0.19", "H 2.22 0.15 -0.71", "H 0.98 -2.00 -0.72"]}, "run_times": ["r²SCAN+rVV10 relaxations of the perfect sheet's unit in VASP, at eight lattice constants (2 atoms): 292 s on 8 vCPUs (AMD EPYC).", "starting structures, relaxed by the learned potential PET-MAD-S 1.6, 2 runs (94 atoms): 113 to 251 s each on 4 vCPUs (AMD EPYC).", "r²SCAN+rVV10 relaxation in VASP, with any trials of other spin states, 8 runs (94 to 96 atoms): 1,647 to 9,699 s each on 16 vCPUs (AMD EPYC, Intel Xeon).", "r²SCAN+rVV10 relaxation in VASP, with any trials of other spin states (2 atoms): 159 s on 8 vCPUs (Intel Xeon).", "a search for resting places and paths, by the learned potential PET-MAD-S 1.6 (96 atoms): 611 s on 8 vCPUs (Intel Xeon).", "r²SCAN+rVV10 relaxation of one image across its path, in VASP, 16 runs (96 atoms): 443 to 2,094 s each on 16 vCPUs (AMD EPYC, Intel Xeon).", "r²SCAN+rVV10 search for a saddle in VASP, with the guest's vibrations and any trials of other spin states there (96 atoms): 7,912 s on 16 vCPUs (Intel Xeon).", "single points in VASP, with any trials of other spin states, by r²SCAN+rVV10, rev-vdW-DF2, RPBE+D3(0), 3 runs (94 to 96 atoms): 6,323 to 10,741 s each on 16 vCPUs (AMD EPYC).", "single points in VASP, with any trials of other spin states, by r²SCAN+rVV10, HSE06+D3(BJ), 3 runs (94 to 96 atoms): 3,631 to 7,552 s each on 32 vCPUs (AMD EPYC, Intel Xeon).", "single points in VASP, with any trials of other spin states, by r²SCAN+rVV10 (94 atoms): 3,331 s on 16 vCPUs (AMD EPYC).", "the guest's vibrations by finite differences, in r²SCAN+rVV10, in VASP (2 atoms): 469 s on 8 vCPUs (AMD EPYC).", "single points in VASP, with any trials of other spin states, by r²SCAN+rVV10, rev-vdW-DF2, RPBE+D3(0) (2 atoms): 237 s on 8 vCPUs (Intel Xeon).", "single points in VASP, with any trials of other spin states, by r²SCAN+rVV10, HSE06+D3(BJ) (2 atoms): 150 s on 8 vCPUs (Intel Xeon).", "single points in VASP, with any trials of other spin states, by r²SCAN+rVV10 (2 atoms): 62 s on 8 vCPUs (AMD EPYC)."]}